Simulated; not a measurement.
{"material": "amorphous Nb₃₂Ba₉Te₅₉ oxide", "family": "optical oxide films and glasses", "design": {"base": "Te", "second": "Nb", "second_percent": 32, "third": "Ba", "third_percent": 9, "fourth": null, "fourth_percent": 0}, "nominal_atomic_percent": {"Ba": 2.93, "Nb": 10.42, "O": 67.43, "Te": 19.22}, "method": "One cell of this glass, which learned potentials quenched from the melt and DFT then relaxed. One cell's values scatter about the glass's. Springs kept the hot anions from pairing. So fast a quench leaves more disorder than a real glass has, and the composition may really crystallise or unmix. VASP then calculated the cells in r²SCAN+rVV10 at one k-point, without spin. A cell counts as relaxed if no force is over 0.15 eV/Å. A learned potential proposes how the ions follow a strain or a field, and directions in which it slides are pinned. That can leave one cell's modulus a fifth too high. The moduli are Voigt's averages, an upper bound. Neighbours are counted within 1.32 times the cation's usual distance to its three nearest anions, and their means are over the cations. The mean bond length averages each kind of bond's median. The formation energy is from the elements' crystals and molecules, whose runs had their own cutoff and k-meshes, with no correction. The electrons' responses are plain r²SCAN's. The spectrum is of independent electrons on a finer mesh, with the empty bands raised by HSE06's shift. Tauc's line is fitted where α is 30,000 to 200,000 per cm, and no gap is given where it ends well below the cells' lowest transitions. The index is at 633 nm, from ε∞ in a finite field, with that spectrum's dispersion.", "check_against_measurements": {"summary": "Against measurements on dense films and bulk glasses of oxides and oxynitrides, this method's mean error, and its root-mean-square error in a change, were: density 1% low and 5% (45 cases); Young's modulus 18% low and 21% (29 cases); index 1% high and 3% (34 cases); dielectric constant κ 3% low and 37% (76 cases); Tauc gap 13% low and 23% (31 cases, and 1 with no value). Over amorphous materials of all sorts, they were 1% high and 2% for 50 bond lengths, and 1% high and 13% for 53 coordination numbers. No formation energy or thermal conductivity was compared.", "properties": {"density": {"bar": "met", "least_change_taken_as_resolved": "12%"}, "Young's modulus": {"bar": "missed, with an error in a change of 21% (23% among films), against a bar of 11% and 64% for predicting no change", "least_change_taken_as_resolved": "26%"}, "refractive index": {"bar": "missed, with an error in a change of 4.1% among films, against a bar of 3.5% and 19% for predicting no change", "least_change_taken_as_resolved": "7%"}, "dielectric constant κ": {"bar": "missed, with an error in a change of 37% (45% among films), against a bar of 15% and 90% for predicting no change", "least_change_taken_as_resolved": "57%"}, "Tauc gap": {"bar": "missed, with an error in a change of 23%, against a bar of 9% and 39% for predicting no change", "least_change_taken_as_resolved": "26%"}, "mean bond length": {"bar": "missed, with an error in a change of 2.7% among films, against a bar of 2% and 22% for predicting no change", "least_change_taken_as_resolved": "4%"}, "mean coordination number": {"bar": "missed, with an error in a change of 13% (15% among films), against a bar of 10% and 69% for predicting no change", "least_change_taken_as_resolved": "17%"}}}, "atoms_in_the_cell": {"Ba": 3, "Nb": 10, "O": 66, "Te": 19}, "density_g_per_cm3": 5.267, "youngs_modulus_gpa": 53.394, "mean_coordination": 5.0, "mean_bond_length_angstrom": 2.106, "formation_energy_ev_per_atom": -1.905, "static_dielectric_constant": 23.744, "refractive_index": 2.175, "tauc_gap_ev": 3.492, "bulk_modulus_gpa": 40.517, "shear_modulus_gpa": 20.851, "electronic_dielectric_constant": 4.456, "hse06_gap_between_levels_at_gamma_ev": 3.516, "failures": [], "structure_from_the_learned_potential": {"cubic_cell_side_angstrom": 11.389, "positions_angstrom": {"Ba": [[7.83, 7.115, 3.599], [0.45, 6.591, 0.763], [2.546, 10.068, 0.119]], "Nb": [[7.562, 9.884, 6.453], [2.046, 8.566, 3.477], [10.551, 9.118, 4.342], [0.641, 3.809, 3.486], [6.837, 9.965, 9.735], [9.278, 4.213, 1.023], [4.592, 7.421, 1.301], [5.145, 10.023, 3.501], [7.483, 4.273, 6.276], [9.456, 1.321, 5.132]], "O": [[9.599, 9.341, 2.671], [2.65, 9.743, 8.76], [1.727, 2.186, 2.722], [7.811, 9.177, 11.338], [6.123, 10.168, 5.272], [2.612, 7.808, 1.824], [8.776, 9.299, 5.172], [2.506, 6.877, 4.418], [7.168, 7.779, 6.445], [1.366, 0.602, 8.051], [10.591, 1.622, 6.697], [4.275, 5.51, 1.894], [5.163, 7.374, 3.583], [8.694, 9.398, 8.309], [10.256, 6.992, 7.894], [8.432, 2.854, 5.2], [1.887, 3.939, 5.015], [0.972, 9.288, 5.03], [1.319, 7.872, 10.125], [1.544, 8.06, 7.245], [2.923, 2.693, 9.017], [4.494, 6.79, 6.261], [9.233, 5.956, 1.534], [3.407, 1.174, 11.243], [2.044, 5.512, 8.755], [8.384, 0.7, 3.52], [11.03, 2.162, 4.21], [8.267, 0.261, 6.351], [3.554, 9.453, 4.365], [10.918, 5.043, 4.372], [7.037, 9.766, 2.795], [9.751, 7.581, 10.441], [10.821, 4.45, 10.972], [4.169, 7.536, 10.973], [11.236, 10.13, 7.254], [6.806, 7.842, 9.533], [6.224, 9.903, 7.943], [10.178, 7.375, 5.231], [1.735, 4.786, 2.272], [5.378, 3.203, 0.873], [4.662, 9.329, 1.755], [0.233, 8.003, 3.083], [10.721, 3.607, 2.033], [6.851, 0.897, 1.211], [11.107, 0.557, 1.995], [9.254, 5.062, 6.488], [0.152, 0.102, 10.679], [4.273, 0.956, 6.781], [6.689, 5.39, 7.737], [6.268, 2.847, 6.718], [4.214, 2.666, 4.838], [7.805, 3.508, 1.999], [5.286, 10.582, 10.388], [9.542, 2.031, 0.178], [6.73, 5.078, 4.904], [10.6, 11.071, 4.484], [8.491, 2.655, 8.735], [1.73, 10.374, 2.57], [3.69, 4.164, 7.03], [6.491, 7.201, 1.217], [5.655, 2.081, 9.428], [7.836, 0.239, 9.781], [4.859, 0.389, 3.355], [11.184, 2.547, 9.234], [8.386, 4.389, 10.608], [2.886, 4.545, 11.08]], "Te": [[0.971, 0.585, 3.529], [1.753, 10.126, 7.019], [2.612, 7.668, 8.813], [8.424, 10.813, 2.06], [2.788, 2.729, 6.195], [4.194, 6.041, 4.527], [5.59, 1.455, 5.57], [5.887, 7.125, 7.629], [0.023, 1.638, 0.355], [3.58, 4.476, 9.088], [4.001, 1.022, 9.513], [9.91, 4.064, 9.316], [3.398, 3.888, 1.38], [6.318, 2.331, 2.271], [7.849, 7.25, 11.085], [7.444, 2.035, 10.285], [10.914, 5.958, 6.181], [10.356, 8.595, 8.873], [10.877, 0.731, 8.38]]}}, "structure_relaxed_by_dft": {"cubic_cell_side_angstrom": 11.498, "positions_angstrom": {"Ba": [[7.881, 7.247, 3.574], [0.451, 6.656, 0.799], [2.578, 10.175, 0.162]], "Nb": [[7.634, 9.967, 6.484], [2.071, 8.666, 3.548], [10.658, 9.201, 4.386], [0.645, 3.814, 3.488], [6.916, 10.064, 9.802], [9.37, 4.26, 1.011], [4.646, 7.522, 1.327], [5.215, 10.162, 3.525], [7.588, 4.321, 6.244], [9.566, 1.316, 5.158]], "O": [[9.67, 9.47, 2.715], [2.612, 9.835, 8.902], [1.706, 2.189, 2.757], [7.882, 9.211, 11.396], [6.199, 10.212, 5.287], [2.639, 7.926, 1.893], [8.891, 9.345, 5.231], [2.551, 6.992, 4.502], [7.218, 7.87, 6.514], [1.325, 0.581, 8.144], [10.655, 1.576, 6.768], [4.278, 5.591, 1.897], [5.191, 7.436, 3.6], [8.787, 9.498, 8.379], [10.278, 7.11, 7.853], [8.471, 2.825, 5.258], [1.906, 3.927, 5.043], [0.964, 9.349, 5.099], [1.352, 7.928, 10.281], [1.54, 8.14, 7.404], [3.012, 2.725, 9.143], [4.615, 6.832, 6.255], [9.298, 6.01, 1.511], [3.476, 1.168, 11.353], [2.104, 5.583, 8.904], [8.501, 0.686, 3.542], [11.092, 2.192, 4.261], [8.371, 0.208, 6.364], [3.594, 9.589, 4.348], [11.092, 5.076, 4.426], [7.112, 9.893, 2.806], [9.754, 7.562, 10.437], [10.908, 4.464, 11.066], [4.177, 7.651, 11.116], [11.32, 10.195, 7.362], [6.838, 7.926, 9.575], [6.335, 10.062, 7.998], [10.312, 7.394, 5.182], [1.752, 4.814, 2.285], [5.42, 3.235, 0.981], [4.722, 9.425, 1.788], [0.244, 8.162, 3.067], [10.826, 3.692, 2.061], [6.927, 0.94, 1.256], [11.206, 0.575, 2.038], [9.363, 5.092, 6.464], [0.143, 0.103, 10.829], [4.306, 1.03, 6.914], [6.834, 5.452, 7.729], [6.312, 2.942, 6.769], [4.247, 2.698, 4.947], [7.888, 3.527, 1.966], [5.358, 10.674, 10.447], [9.665, 2.055, 0.202], [6.836, 5.137, 4.875], [10.71, 11.156, 4.538], [8.589, 2.62, 8.897], [1.732, 10.519, 2.624], [3.628, 4.233, 7.121], [6.536, 7.304, 1.202], [5.738, 2.043, 9.57], [7.913, 0.227, 9.943], [4.954, 0.417, 3.365], [11.264, 2.556, 9.292], [8.479, 4.402, 10.708], [3.013, 4.571, 11.191]], "Te": [[0.971, 0.575, 3.558], [1.721, 10.204, 7.166], [2.624, 7.759, 8.959], [8.512, 10.922, 2.088], [2.788, 2.784, 6.265], [4.225, 6.121, 4.543], [5.619, 1.52, 5.708], [5.966, 7.139, 7.666], [0.014, 1.627, 0.387], [3.624, 4.519, 9.18], [4.057, 1.041, 9.625], [9.986, 4.063, 9.422], [3.447, 3.951, 1.407], [6.416, 2.364, 2.328], [7.871, 7.303, 11.112], [7.522, 2.021, 10.422], [11.006, 6.011, 6.196], [10.407, 8.639, 8.92], [10.956, 0.748, 8.469]]}}, "run_times": ["melt and quench on the learned potential PET-MAD-S 1.6 (with VASP's single points, to correct its pressure), 6 runs (98 to 103 atoms): 8,174 to 10,155 s each on 4 vCPUs (AMD EPYC).", "r²SCAN+rVV10 relaxation in VASP, 6 runs (98 to 103 atoms): 606 to 3,786 s each on 16 vCPUs (AMD EPYC).", "r²SCAN response to a field in VASP, 4 runs (98 atoms): 2,511 to 5,265 s each on 16 vCPUs (AMD EPYC).", "r²SCAN+rVV10 force constants in VASP, 4 runs (98 atoms): 573 to 844 s each on 16 vCPUs (Intel Xeon).", "r²SCAN+rVV10 elastic constants in VASP, 6 runs (98 to 103 atoms): 753 to 2,414 s each on 16 vCPUs (AMD EPYC).", "HSE06 levels in VASP, 4 runs (98 atoms): 251 to 504 s each on 16 vCPUs (AMD EPYC, Intel Xeon).", "r²SCAN optical spectrum in VASP, 4 runs (98 atoms): 707 to 1,975 s each on 16 vCPUs (AMD EPYC)."]}